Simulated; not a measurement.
{"formula": "Mn2IBr2F", "space_group": "P3m1", "property": "band gap and magnetic moments under pressure", "method": {"name": "r²SCAN+U+rVV10 (U = 1.7 eV on Mn), from cells of slightly less and more volume with the shape and atoms relaxed, at 0 K", "program": "dft", "known_error": "In our tests of r²SCAN on nine mostly stiff crystals without moments, the gap's dE/d ln V was on average 1.0 eV from the measured one and its dE/dP 7 meV per GPa, though a soft crystal's error per GPa can be many times that, and those tests say nothing of a magnet's slopes."}, "notes": ["The slopes leave out spin–orbit coupling, which can change them.", "The remaining notes are on the crystal's structure and ground state.", "In our tests on five chlorides and bromides, the gap in r²SCAN with a U was up to 1.5 eV too narrow. We have tested no fluoride, whose gap may be several eV too narrow.", "With spin–orbit coupling a gap in r²SCAN+U+rVV10 is usually too narrow, so it needn't be nearer the real one than the gap without.", "r²SCAN+U+rVV10 can choose the wrong magnetic order, or give one to a crystal that really has none."], "caution": "The crystal's structure or ground state is in some doubt; see the notes after the results.", "values": {"gap_slope_with_pressure_meV_per_GPa": null, "gap_slope_with_log_volume_eV": null, "least_direct_gap_slope_with_log_volume_eV": null, "log_moment_slope_with_log_volume": null, "hydrostatic_bulk_modulus_GPa": null}, "structure": {"cell": {"a": 3.832, "c": 11.222}, "sites": [["Mn", "1a", 0, 0, 0], ["Mn", "1b", "1/3", "2/3", 0.4076], ["I", "1c", "2/3", "1/3", 0.5644], ["Br", "1a", 0, 0, 0.2691], ["Br", "1b", "1/3", "2/3", 0.8607], ["F", "1c", "2/3", "1/3", 0.058]], "relaxed_in": "r²SCAN+U+rVV10 (U = 1.7 eV on Mn)", "starting_structure": "a calculated one, made by putting other elements into a structure from the Materials Project or the Crystallography Open Database and relaxing it with the learned potential PET-OMat"}, "ground_state": {"method": "r²SCAN+U+rVV10", "program": "dft", "energy_above_hull_meV_per_atom": 113, "band_gap_eV": 2.19, "band_gap_with_spin_orbit_eV": 1.84, "magnetic_order": "ferrimagnetic", "kind_of_order_is_decided_in_this_method": false}, "notes_on_the_results": {"notes": ["Under pressure the cell's shape doesn't follow smoothly, so the numbers that follow may be far off, and don't count as results. With 2% less and more volume (steps of 0.02 in ln V), and the shape and atoms relaxed, in the same magnetic order, the pressure changes by +0.65 and −0.52 GPa, which is a bulk modulus of 29.3 GPa. Each 1% of volume changes a by 0.19% and c by 0.62%. The r²SCAN+U+rVV10 gap changes by −66 meV when squeezed and by +41 meV when stretched. Those make no single slope. The squeezed side alone gives a dE/d ln V of 3.31 eV and the stretched side 2.05, and neither counts as a result. The least direct gap changes by −43 meV when squeezed and by +10 meV when stretched. Those make no single slope. The squeezed side alone gives a dE/d ln V of 2.14 eV and the stretched side 0.52, and neither counts as a result. The integral of the spin density's size, which is 1.66 μB per atom, changes by −0.07% when squeezed and by +0.06% when stretched, so d ln m/d ln V is 0.03.", "The remaining notes are on the crystal's structure and ground state.", "The crystal's relaxation began in space group Cm with 6 atoms in the primitive cell, and ended within 0.03 Å of the higher symmetry of space group P3m1.", "The magnetic order is undecided, since the lowest states are too close to rank with confidence.", "In rougher runs, whose k-points may differ, another magnetic order lies only 0.7 meV per Mn above the one that is given, and has a gap in r²SCAN+U+rVV10 that is about 0.6 eV wider."]}, "run_times": {"this_property": ["r²SCAN+U+rVV10 relaxation in a fixed cell, 9 runs (6 atoms, 300 k-points, spin-polarised): from 19 s (1 step) to 62 s (6 steps) on 16 vCPUs (Intel Xeon), summing to 5.9 min.", "r²SCAN+U+rVV10 single point with band energies, 3 runs (6 atoms, 300 k-points, spin-polarised): from 22 s (bands at 68 k-points) to 47 s (bands at 64 k-points) on 16 vCPUs (Intel Xeon), summing to 95 s.", "Together these used 2.0 vCPU-hours."]}}